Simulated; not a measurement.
{"formula": "RbPbPdF6", "space_group": "Imma", "property": "band gap", "method": {"name": "HSE06, without phonons or spin–orbit coupling", "program": "dft", "known_error": "In our one test on a magnet of a 4d or 5d metal HSE06's gap was about 2 eV wider than the measured one, and in 44 magnetic insulators of 3d metals it missed by 0.7 eV on average."}, "notes": ["Whether the gap is direct is judged in the zone of the magnetic cell, which is twice as large as the crystal's primitive cell and folds its bands.", "Spin–orbit coupling, which is left out, may narrow this gap.", "In our tests on 186 insulators with lead, it took 0.3 eV off the gap in the median, and up to 1.4.", "Excitations within a partly filled d shell can absorb light far below this gap.", "The remaining notes are on the crystal's structure and ground state.", "r²SCAN can choose the wrong magnetic order, or give one to a crystal that really has none."], "values": {"band_gap_eV": 3.03, "gap_type": "direct", "least_direct_gap_eV": 3.03, "band_gap_with_spin_orbit_eV": null, "sizes_of_the_largest_moments_within_atomic_spheres_μB": {"Pd": 0.62}}, "structure": {"cell": {"a": 7.856, "b": 8, "c": 10.213}, "sites": [["Rb", "4e", 0, 0.25, 0.6605], ["Pb", "4c", 0.25, 0.25, 0.25], ["Pd", "4a", 0, 0, 0], ["F", "4e", 0, 0.25, 0.0755], ["F", "4e", 0, 0.25, 0.3844], ["F", "16j", 0.1753, 0.0361, 0.8667]], "relaxed_in": "r²SCAN", "starting_structure": "a calculated one from the Alexandria database"}, "ground_state": {"method": "r²SCAN", "program": "dft", "energy_above_hull_meV_per_atom": 37, "band_gap_eV": 1.34, "band_gap_with_spin_orbit_eV": 1.32, "magnetic_order": "antiferromagnetic"}, "notes_on_the_results": {"notes": ["HSE06 with spin–orbit coupling isn't set up here for magnets. The change that the coupling makes in r²SCAN would leave a gap of 3.01 eV, but what it does to this partly filled shell there needn't hold in HSE06."]}, "run_times": {"this_property": ["HSE06 single point with band energies (36 atoms, 18 k-points, bands at 6 k-points, spin-polarised): 54 s on 32 vCPUs (Intel Xeon)."]}}